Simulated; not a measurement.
{"title": "CH₂* → CH* + H*, bridging the two atoms of one dimer (Si and Si) on Si(001)-2×1", "sort": "decomposition of an adsorbed fragment", "process": "epitaxy on Si from the vapour, or its doping, pretreatment or contamination", "equation": "CH₂* → CH* + H*", "surface": "Si(001)-2×1: rows of dimers, eight to a cell. It is clean but for the reacting site. The site is the two atoms of one dimer (Si and Si), which the group bridges. In the equation, * marks a group on the surface.", "series": [{"series": "decomposition of an adsorbed fragment, as the reaction changes (crystal: Si; face: (001)-2×1; cover of the other sites: none; bridging the two atoms of one dimer (Si and Si))", "what_changes": "the reaction", "here": "CH₂* → CH* + H*"}, {"series": "decomposition of an adsorbed fragment, as the crystal changes (reaction: CH₂* → CH* + H*; face: (001)-2×1; cover of the other sites: none; site: the two atoms of one dimer, bridged)", "what_changes": "the crystal", "here": "Si, bridging the two atoms of one dimer (Si and Si)"}, {"series": "decomposition of an adsorbed fragment, as the crystal changes (reaction: CH₂* → CH* + H*; face: (001)-2×1; cover of the other sites: none; strain: that of growth on Si; bridging the two atoms of one dimer (Si and Si))", "what_changes": "the crystal", "here": "Si"}, {"series": "decomposition of an adsorbed fragment, as the site changes (reaction: CH₂* → CH* + H*; crystal: Si; face: (001)-2×1; cover of the other sites: none)", "what_changes": "the site", "here": "bridging the two atoms of one dimer (Si and Si)"}, {"series": "decomposition of an adsorbed fragment, as the top layers change (reaction: CH₂* → CH* + H*; crystal: Si; face: (001)-2×1; cover of the other sites: none; site: the two atoms of one dimer, bridged)", "what_changes": "the top layers", "here": "the crystal's own, bridging the two atoms of one dimer (Si and Si)"}], "method": {"slab": "The slab has 7 atomic layers, and was built at the bulk's r²SCAN+rVV10 lattice constants. Its lowest two layers are held, as is the underside's ending of H. The top's reconstruction and cover were chosen, and weren't tested against others. For this record DFT relaxed all but the 64 held atoms of the slab's 147 (Si₁₁₂CH₃₄), in a periodic cell of 15.37 by 15.37 Å at 90° (2.36 nm²) that is 25 Å high.", "dft": "Plane-wave PAW DFT in our DFT code, with a cutoff of 510 eV (around which the plane waves fade out), the single k-point (0.25, 0.25), Gaussian smearing of 0.02 eV and a dipole correction. Structures were converged on r²SCAN+rVV10's own forces, to 0.03 eV/Å unless a doubt says otherwise, by our optimiser, in which a learned potential only chooses the next point. Each energy is then a single point with a search for lower electronic states, magnetic ones included. The values in HSE06-D3(BJ), rev-vdW-DF2 and RPBE are such single points on r²SCAN+rVV10's structures, and not those methods' own minima or saddles. RPBE has no dispersion term, so can put a state that dispersion binds, as it does a large adsorbed molecule, far too high.", "search": "Paths were searched with the potential PET-MAD (PET-MAD-S 1.6, learned from r²SCAN without spin), with D3(BJ) added. From 4 choices of reacting atoms it relaxed 103 poses with the bonds half made, tried to climb from 9 of them to saddles, and drove the bonds from 10 other starts, and found 10 paths, repeats included. One of the lowest paths was then tried in DFT. Each saddle has a negative curvature in DFT, and was followed down on both sides. A lower path, or another reaction altogether, may exist.", "zero_point_terms": "They are harmonic, from the vibrations of 9 atoms at and around the reacting bonds, with all the others held. Each is for r²SCAN+rVV10's own states, and needn't suit a method whose value is between others.", "warnings": "The optimiser's points go through the program's interface for dynamics, which can warn of a trajectory's energy whenever the search jumps to an unrelated structure. A real change of electronic state at a given structure shows against its single point, and is then listed as a doubt."}, "known_errors": ["This sort of step missed our check against measurements. Against a barrier that we estimated from the measured lifetime of SiH₃ on Si(001) and an assumed prefactor, with zero-point terms added and the lowest of our mechanisms, r²SCAN+rVV10 was 0.34 eV too low (36% of its size). On the same structures the error was 0.34 eV (37%) in HSE06-D3(BJ), 0.53 eV (56%) in rev-vdW-DF2, 0.40 eV (43%) in RPBE.", "In 94 random steps of this kind, a second search with two to four times the tries found a path more than 0.1 eV lower, or one with no barrier, in 6, where barriers averaged 1.0 eV. Six slower ones hadn't ended, and neither search can find a mechanism that wasn't among its routes.", "On our structures, mostly of non-metals, VASP's single points repeated 133 of r²SCAN+rVV10's barriers to 0.008 eV on average (1% of their mean size), and 159 reaction energies to 0.012 eV (1%). A finer k-mesh moved such values by under 0.01 eV on average (under 1%), and by 0.17 eV at most.", "Energies are electronic ones, extrapolated to no smearing, with no zero-point, thermal or entropy terms and no spin–orbit coupling. They hold for this slab and coverage, and the slab's size wasn't varied for this case."], "doubts": ["Some of these results are doubtful; see the notes after them."], "reacting_bonds": {"site_and_mechanism": "the group's H moves to a surface Si atom that is two bonds from its site", "bonds_to_form": ["H147–Si7"], "bonds_to_break": ["C145–H147"]}, "outcome": "One saddle was found on the path.", "values": [{"quantity": "barrier", "definition": "The energy of the saddle less that of the surface before the step.", "eV": {"r²SCAN+rVV10": 2.14, "HSE06-D3(BJ)": 2.38, "rev-vdW-DF2": 2.03, "RPBE": 2.11}, "agreement": "The slab's 3 methods with dispersion span 0.35 eV, or 16% of r²SCAN+rVV10's value.", "zero_point_term_to_add_eV": {"r²SCAN+rVV10": -0.17}}, {"quantity": "reverse barrier", "definition": "The energy of the saddle less that of the path's end.", "eV": {"r²SCAN+rVV10": 1.46, "HSE06-D3(BJ)": 1.59, "rev-vdW-DF2": 1.42, "RPBE": 1.35}, "agreement": "The slab's 3 methods with dispersion span 0.17 eV, or 12% of r²SCAN+rVV10's value.", "zero_point_term_to_add_eV": {"r²SCAN+rVV10": -0.09}}, {"quantity": "reaction energy", "definition": "The energy of the path's end less that of the surface before the step. It's negative where the step releases energy. The product is the minimum in which this path ends, and may not be the lowest.", "eV": {"r²SCAN+rVV10": 0.68, "HSE06-D3(BJ)": 0.78, "rev-vdW-DF2": 0.62, "RPBE": 0.76}, "agreement": "The slab's 3 methods with dispersion agree on the sign, and span 0.16 eV, or 24% of r²SCAN+rVV10's value. RPBE, without dispersion, has the same sign as r²SCAN+rVV10.", "zero_point_term_to_add_eV": {"r²SCAN+rVV10": -0.08}}, {"quantity": "reaction energy to the lowest product found", "definition": "The same equation's energy, to the lowest product of a separate search over sites and conformers, which a learned potential proposed and DFT relaxed. No path to that product was calculated. This case's series take this value. Its route or site, before it relaxed: the group's H moves to a surface Si atom that is two bonds from its site. In it Si7 is bonded to H147, Si19, Si23 and Si8; C145 is bonded to H146, Si11 and Si12; H147 is bonded to Si7.", "eV": {"r²SCAN+rVV10": 0.6, "HSE06-D3(BJ)": 0.7, "rev-vdW-DF2": 0.54, "RPBE": 0.67}, "agreement": "The slab's 3 methods with dispersion agree on the sign, and span 0.16 eV, or 27% of r²SCAN+rVV10's value. RPBE, without dispersion, has the same sign as r²SCAN+rVV10."}], "rate_constants": {"about": "log₁₀ of rates in s⁻¹ over one saddle at one site, by harmonic transition-state theory. Each takes its method's energies, and r²SCAN+rVV10's quantum vibrations of the atoms that the zero-point terms cover, with those under 50 cm⁻¹ raised to that. The spread is that of the methods with dispersion. It isn't the whole error, since tunnelling, other paths, anharmonic motion and the other atoms' entropy are left out. None is given where a barrier is too low for the theory, or from a molecule that the method binds by under 3kT. They haven't been checked against measurements, and aren't rates of growth or etching.", "tables": [{"of": "From the surface before the step over the saddle.", "rates": [{"celsius": 400, "log10_per_second": {"r²SCAN+rVV10": -1.9, "HSE06-D3(BJ)": -3.6, "rev-vdW-DF2": -1.1, "RPBE": -1.6}, "spread_in_decades": 2.5}, {"celsius": 600, "log10_per_second": {"r²SCAN+rVV10": 1.6, "HSE06-D3(BJ)": 0.2, "rev-vdW-DF2": 2.2, "RPBE": 1.8}, "spread_in_decades": 2.0}, {"celsius": 800, "log10_per_second": {"r²SCAN+rVV10": 3.8, "HSE06-D3(BJ)": 2.7, "rev-vdW-DF2": 4.3, "RPBE": 3.9}, "spread_in_decades": 1.6}, {"celsius": 1000, "log10_per_second": {"r²SCAN+rVV10": 5.3, "HSE06-D3(BJ)": 4.3, "rev-vdW-DF2": 5.7, "RPBE": 5.4}, "spread_in_decades": 1.4}]}, {"of": "Backwards from the path's end over the saddle.", "rates": [{"celsius": 400, "log10_per_second": {"r²SCAN+rVV10": 2.8, "HSE06-D3(BJ)": 1.8, "rev-vdW-DF2": 3.1, "RPBE": 3.6}, "spread_in_decades": 1.3}, {"celsius": 600, "log10_per_second": {"r²SCAN+rVV10": 5.2, "HSE06-D3(BJ)": 4.4, "rev-vdW-DF2": 5.5, "RPBE": 5.9}, "spread_in_decades": 1.1}, {"celsius": 800, "log10_per_second": {"r²SCAN+rVV10": 6.7, "HSE06-D3(BJ)": 6.1, "rev-vdW-DF2": 6.9, "RPBE": 7.3}, "spread_in_decades": 0.8}, {"celsius": 1000, "log10_per_second": {"r²SCAN+rVV10": 7.8, "HSE06-D3(BJ)": 7.3, "rev-vdW-DF2": 8.0, "RPBE": 8.2}, "spread_in_decades": 0.7}]}]}, "notes": ["HSE06-D3(BJ)'s values are less sure, since the program warned of the surface before the step, the saddle and the path's end (dispersion reference change)."], "states": {"about": "All of these are r²SCAN+rVV10's, unless a key names another method. An atom's number is its place in the cell, and a bonded neighbour is any atom within about 1.3 times the sum of the covalent radii, which at a saddle can be a mere contact. Energies count from the surface before the step, with any arriving gas far away. An imaginary wavenumber is from DFT's curvature along a direction that the optimiser's model gave, so its size is a lower limit. Stiff vibrations are the harmonic ones above 1300 cm⁻¹, of the atoms around the reacting bonds alone. Bader's charges are left out where their basins were doubtful, and on a slab with covalent bonds between like atoms, where their signs can mislead. Löwdin's are on another scale, and are too positive by the electrons that their orbitals miss, as their mean shows. A slab's gap and edges are those of the whole thin slab at its k-points, surface states and underside included, so they aren't the material's own. Those points omit Γ, so they can overstate even the slab's gap, and serve only to compare states. The dipole is the whole cell's, and is positive where its positive end is on top.", "in_order": [{"state": "the surface before the step", "is": "a minimum", "energy_eV": 0.0, "lengths_Å": {"H147–Si7": 3.95, "C145–H147": 1.09}, "stiff_vibrations_per_cm": [1350, 3065, 3146], "bonded_neighbours_Å": {"Si7": "Si19 2.32, Si23 2.32, Si8 2.33", "C145": "H147 1.09, H146 1.09, Si11 1.90, Si12 1.91", "H147": "C145 1.09"}, "loewdin_charges_e": {"Si7": 0.24, "C145": -0.73, "H147": 0.23, "mean of all atoms": 0.04}, "gap_eV": {"r²SCAN+rVV10": 0.51, "HSE06-D3(BJ)": 0.88}, "band_edges_from_the_vacuum_eV": {"r²SCAN+rVV10": {"highest_filled": -5.1, "lowest_empty": -4.59}, "HSE06-D3(BJ)": {"highest_filled": -5.27, "lowest_empty": -4.39}}, "dipole_e_Å": -0.14}, {"state": "the path's start", "is": "a minimum", "energy_eV": 0.0, "lengths_Å": {"H147–Si7": 3.6, "C145–H147": 1.09}}, {"state": "the saddle", "is": "a saddle", "energy_eV": 2.14, "lengths_Å": {"H147–Si7": 1.64, "C145–H147": 1.93}, "angles_deg": {"C145–H147–Si7": 137}, "imaginary_wavenumber_per_cm": 906, "stiff_vibrations_per_cm": [1404, 3155], "bonded_neighbours_Å": {"Si7": "H147 1.64, Si8 2.34, Si23 2.35, Si19 2.43", "C145": "H146 1.08, Si11 1.83, Si12 1.85", "H147": "Si7 1.64"}, "loewdin_charges_e": {"Si7": 0.03, "C145": -0.74, "H147": 0.04, "mean of all atoms": 0.04}, "gap_eV": {"r²SCAN+rVV10": 0.4, "HSE06-D3(BJ)": 0.73}, "dipole_e_Å": -0.18}, {"state": "the path's end", "is": "a minimum", "energy_eV": 0.68, "lengths_Å": {"H147–Si7": 1.49, "C145–H147": 4.0}, "stiff_vibrations_per_cm": [2151, 3049], "bonded_neighbours_Å": {"Si7": "H147 1.49, Si19 2.37, Si23 2.37, Si8 2.42", "C145": "H146 1.09, Si11 1.78, Si12 1.78", "H147": "Si7 1.49"}, "loewdin_charges_e": {"Si7": 0.17, "C145": -0.77, "H147": -0.05, "mean of all atoms": 0.04}, "gap_eV": {"r²SCAN+rVV10": 0.39, "HSE06-D3(BJ)": 0.72}, "dipole_e_Å": -0.33}]}, "structures": {"about": "Positions in Å of the reacting groups and the atoms that hold them, with the vacuum along +z. The slab is periodic in its plane, so two bonded atoms may be printed a cell apart. The minima and saddles are r²SCAN+rVV10's.", "the path's start": "Si7 8.27 3.84 15.28; Si8 10.49 3.79 14.56; Si11 8.33 7.69 14.84; Si12 10.70 7.69 14.84; Si19 7.78 2.03 13.81; Si23 7.81 5.65 13.81; C145 9.53 7.68 16.34; H146 9.54 8.58 16.95; H147 9.54 6.78 16.94", "the saddle": "Si7 8.48 4.09 15.13; Si8 10.69 3.75 14.47; Si11 8.30 7.64 14.87; Si12 10.65 7.47 14.99; Si19 7.75 2.09 13.94; Si23 7.78 5.75 13.62; C145 9.37 7.08 16.25; H146 9.37 7.27 17.32; H147 8.80 5.24 16.25", "the path's end": "Si7 8.56 3.83 15.04; Si8 10.97 3.81 15.28; Si11 8.21 7.68 14.83; Si12 11.01 7.63 14.83; Si19 7.81 1.97 13.77; Si23 7.71 5.66 13.78; C145 9.60 7.40 15.90; H146 9.61 6.40 16.36; H147 7.87 3.82 16.36"}, "notes_on_the_results": {"doubts": ["The program warned of the lowest product in HSE06-D3(BJ) (dispersion reference change)."]}, "run_times": ["relaxations with the learned potential PET-MAD and D3(BJ) (147 atoms): 33 s on 8 vCPUs (Intel Xeon).", "r²SCAN+rVV10 relaxation in our DFT code, with the learned potential PET-MAD choosing the steps, 16 runs (147 to 149 atoms): 58 to 1,147 s each on 16 vCPUs (AMD EPYC, Intel Xeon).", "r²SCAN+rVV10 single point in our DFT code, with a search for lower electronic states, 17 runs (147 atoms): 115 to 906 s each on 16 vCPUs (AMD EPYC, Intel Xeon, Intel Xeon 6975P-C).", "search for the step's paths with the learned potential PET-MAD and D3(BJ) (147 atoms): 607 s on 16 vCPUs (Intel Xeon).", "r²SCAN+rVV10 search for saddles and their ends in our DFT code, with the learned potential PET-MAD choosing the steps, 2 runs (147 atoms): 721 to 2,115 s each on 16 vCPUs (Intel Xeon).", "rev-vdW-DF2 single point in our DFT code, with a search for lower electronic states, 2 runs (147 atoms): 64 to 157 s each on 16 vCPUs (AMD EPYC, Intel Xeon).", "RPBE single point in our DFT code, with a search for lower electronic states, 2 runs (147 atoms): 103 to 131 s each on 16 vCPUs (Intel Xeon).", "HSE06-D3(BJ) single point in our DFT code, with a search for lower electronic states (147 atoms): 709 s on 16 vCPUs (AMD EPYC).", "rev-vdW-DF2 single points on 2 structures in our DFT code, with a search for lower electronic states, 2 runs (147 atoms): 155 to 199 s each on 16 vCPUs (AMD EPYC).", "RPBE single points on 2 structures in our DFT code, with a search for lower electronic states, 2 runs (147 atoms): 141 to 152 s each on 16 vCPUs (AMD EPYC).", "HSE06-D3(BJ) single points on 2 structures in our DFT code, with a search for lower electronic states (147 atoms): 1,550 s on 16 vCPUs (Intel Xeon).", "r²SCAN+rVV10 force constants by finite differences in our DFT code, 5 runs (147 atoms): 607 to 1,135 s each on 16 vCPUs (AMD EPYC, Intel Xeon).", "HSE06-D3(BJ) single points on 2 structures in our DFT code, with a search for lower electronic states (147 atoms): 40 s on one H100.", "search for the lowest product with the learned potential PET-MAD and D3(BJ) (147 atoms): 388 s on 16 vCPUs (AMD EPYC).", "HSE06-D3(BJ) single point in our DFT code, with a search for lower electronic states (147 atoms): 21 s on one H100."]}